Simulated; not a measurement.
{"formula": "La3Cu4Zn4", "space_group": "Immm", "property": "plasma frequency and Fermi velocity", "method": {"name": "r²SCAN", "program": "The DFT code and BoltzTraP2 26.3.1", "known_error": "In our tests on 28 metals, its plasma frequencies missed the measured ones by 13% in the median and were mostly too high, most of all in the magnets Fe and FeSn, at 1.7 and 2.6 times the measured."}, "notes": ["BoltzTraP2 interpolated the bands from 1178 irreducible k-points. The sums over the Fermi surface are at 300 K, without spin–orbit coupling. The plasma frequency is Drude's, unscreened. All electrons are taken to have one mean free path λ, which isn't calculated. Correlations that make electrons heavier are left out."], "caution": "The crystal's structure or ground state is in some doubt; see the notes after the results.", "values": {"plasma_frequency_eV": 3.46, "rms_fermi_velocity_1e5_m_per_s": 3.75, "resistivity_times_mean_free_path_1e-16_ohm_m2": 16.6, "lowest_plasma_frequency_eV": 3.02, "highest_plasma_frequency_eV": 4.01, "resistivity_times_mean_free_path_along_best_axis_1e-16_ohm_m2": 13.0, "resistivity_times_mean_free_path_along_worst_axis_1e-16_ohm_m2": 21.1}, "structure": {"cell": {"a": 4.273, "b": 7.107, "c": 14.139}, "sites": [["La", "2a", 0, 0, 0], ["La", "4j", 0.5, 0, 0.3676], ["Cu", "4h", 0, 0.18, 0.5], ["Cu", "4i", 0, 0, 0.2155], ["Zn", "8l", 0, 0.3161, 0.331]], "relaxed_in": "r²SCAN", "starting_structure": "a calculated one from the Alexandria database"}, "ground_state": {"method": "r²SCAN", "program": "dft", "energy_above_hull_meV_per_atom": 43, "magnetic_order": "none"}, "notes_on_the_results": {"notes": ["The plasma frequency is 4.01 eV along a, 3.26 along b and 3.02 along c, with a root mean square of 3.46. On their own k-mesh, these sums have 0.63 states per eV and atom at the Fermi level.", "The resistivity times λ is 13.0 × 10⁻¹⁶ Ω m² along a, 17.7 along b and 21.1 along c, with a harmonic mean of 16.6.", "The remaining notes are on the crystal's structure and ground state.", "Another structure of this formula, one from Alexandria in space group Immm too but with its atoms arranged differently, lies 13 meV per atom below the crystal."]}, "run_times": {"this_property": ["r²SCAN single point with band energies, 7 runs (11 atoms, 192 k-points): from 7 s (bands at 77 k-points) to 77 s (bands at 1,178 k-points) on 16 vCPUs (Intel Xeon), summing to 4.1 min.", "BoltzTraP2, band interpolation and Boltzmann transport, 4 runs (11 atoms, 8 bands): from 3 s (77 irreducible k-points) to 9 s (1,178 irreducible k-points) on 4 vCPUs (Intel Xeon), summing to 20 s.", "Together these used 67 vCPU-minutes."]}}